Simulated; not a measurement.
{"what": "Modifying a surface, as before an etch: added HF, on fluorinated wurtzite ZnO(0001), with 5.6 bridging F per nm²", "coverage": "1 HF molecule in the cell, which is 0.9 per nm², or 1/12 for each (1×1) cell of the unreconstructed face", "series": "The coverage changes, through 1, 2, 4, 6 and 8 in the cell.", "method": "Plane-wave PAW DFT in our DFT code, with a smooth cutoff centred on 570 eV, a Γ-centred 2×2 mesh, a dipole correction, and Gaussian smearing of 0.02 eV, extrapolated to zero. Slabs and gases were relaxed in r²SCAN+rVV10. RPBE, rev-vdW-DF2 and HSE06 are single points on the r²SCAN+rVV10 structures and lattice, and of those only rev-vdW-DF2 has dispersion. The cell keeps the untreated lattice, so a modified layer can be strained. Energies have no zero-point, thermal or spin–orbit terms, and none is a barrier. Each slab's energy had a search for lower electronic states, spin-polarised ones included (a lighter one in HSE06). Each gas is the lowest of a few shapes, in each functional's own lowest spin, which needn't be the measured ground state.", "starting_surface": "Zn₄₈F₆H₆O₄₈, over 108.1 Å². The slab was cut from the bulk crystal, with 4 bilayers, of which the lowest 2 are held. It has one F for every two top Zn, at places that were sought with the learned potential PET-MAD and ranked in r²SCAN+rVV10. Its back has H on half of the O, which fills its bands. The slab is undoped, so the field of the crystal's spontaneous polarisation isn't screened by carriers.", "search": "Basin hopping with short anneals, on the learned potentials PET-MAD-XS and PET-MAD-S (1.6), which have no spin, tried 4,129 structures, with the added atoms on the surface, in its bonds and beneath it. The surface's own atoms could move, but none was added or lost. A structure didn't count if a molecule had come off (but for a hydride that hydrogen bonds hold), if two like added atoms had bonded, if one lay among the held atoms, or if it stood over 6 Å above the starting top. DFT calculated 16 of them and relaxed 6, with PET-MAD-S choosing the optimiser's steps. The lowest in this cell needn't be the real surface's form, nor one that it can reach.", "known_errors": "This surface's values haven't been checked against measurements. On elemental metals, r²SCAN+rVV10 overbound 14 measured adatoms by a mean 12% of their bonds (0.41 eV), and RPBE erred by 5%. Against nine measured enthalpies of reactions among main-group gases, the bare electronic energies were off by a mean 2% (0.16 eV) in r²SCAN+rVV10, 8% in RPBE, 5% in rev-vdW-DF2 and 2% in HSE06. Against four of tungsten's fluorides, which also lack spin–orbit coupling, r²SCAN+rVV10 overbound by a mean 7% (0.9 eV). Removal energies haven't been checked against measurements, and aren't etch rates. They can jump by several eV between coverages, with how well the hole heals. Of about 1,600 whose remaining atoms another calculation also reached, a fifth were over 10% lower with the rest in its lowest known form. RPBE's removal energies can be far below the others'. In one test each on Si, TiN and HfO₂, relaxing the slabs in RPBE at its own volume raised them by 1, 5 and 19% (up to 0.65 eV), which closed under a fifth of that difference. A second search, twice as hard and from another seed, ended over 0.05 eV a cell above or below the first in 3 of 78 plain overlayers, and in 33 of 76 rebuilt layers. Those 33 differed by a median 3% of the mean reaction energy (0.04 eV), and four by over 10%. On the same structures and one k-point, VASP differed from our DFT code by a mean 0.7% in both 173 reaction energies (0.01 eV) and 100 removal energies (0.03 eV). Lower structures can still have been missed. A rebuilt layer's shift of levels depends on the structure that its search ended in, which all the methods share. In 76 such layers a second search moved it by a mean 22% (0.24 eV) in r²SCAN+rVV10, and by up to 2 eV, with a change of sign. It moved 78 plain overlayers' shifts by a mean 4%, and seven of those by 0.05 to 0.5 eV.", "lowest_structure_in_r²SCAN+rVV10": "Back bonds broken in the cell: 4 (2 of them to the starting surface's bridging OH, NHₓ or F). Added atoms that lie beneath a neighbour, other than H on N, O or a halogen: 1. Still whole: 0 of the 1 HF. New bonds among the surface's own atoms: 1 Zn–O and 2 Zn–F.", "reaction_energies_eV (negative is downhill)": [{"reaction": "HF(g) → HF(surface, split or whole)", "mean_from_the_starting_surface": {"r²SCAN+rVV10": -1.82, "RPBE": -1.18, "rev-vdW-DF2": -1.5, "HSE06": -1.54}, "methods_on_its_sign": "they agree"}], "taking_off_an_atom": {"about": "The energy to take one atom of the surface into the gas, alone or with ligands from within 5 Å. PET-MAD-S ranked up to 12 unlike atoms that have enough within that reach, mostly with only their own and the nearest others, and DFT relaxed what the easiest of those left behind. That had no further search, so each value is an upper bound on its reaction's energy in this cell. A lone atom was taken from a modified site. Bonds and moves are net changes, since a like atom can drop into the hole. Only these products were tried.", "from_this_surface": [{"leaves_as": "ZnF₂(g)", "its_unpaired_electrons_in_r²SCAN+rVV10": 0, "energy_eV": {"r²SCAN+rVV10": 4.46, "RPBE": 2.77, "rev-vdW-DF2": 3.74, "HSE06": 3.68}, "methods_on_the_sign": "they agree", "bonds_cut": {"Zn–O": 3, "Zn–F": 5}, "its_ligands": "It had 1 of its 2 ligands, and took 1 from other atoms.", "atoms_tried": 12, "largest_move_of_the_rest_Å": 0.47}]}, "the_modified_layer": {"about": "All in r²SCAN+rVV10, as means over each group. For the surface's own atoms, two numbers are the values before and after the modification. Bonds are judged by distance. A back bond joins two of the starting surface's atoms, other than H and terminal groups, and counts as broken once it's 25% longer or another atom has gone into it. ICOHP (more negative for a stronger covalent bond, and not a bond energy) and the bond order ICOBI come from our DFT code's own, still provisional projection, and compare only between bonds of the same elements. Bader's charges are left out where their basins are in doubt. Löwdin's depend on the projection, and show only trends.", "added_atoms": [{"atoms": "1 F, bonded to 4 Zn, with at least one of those over 0.6 Å above it", "height_over_those_Å": -0.35, "Bader_charge_e": -0.8, "Löwdin_charge_e": -0.74, "F–Zn": {"length_Å": 2.204, "range_Å": [1.95, 2.31], "ICOHP_eV": -0.86, "ICOBI": 0.09}}, {"atoms": "1 H, bonded to 1 O", "height_over_those_Å": 0.96, "Bader_charge_e": 0.59, "Löwdin_charge_e": 0.43, "H–O": {"length_Å": 0.962, "ICOHP_eV": -9.32, "ICOBI": 0.8}}], "lowest_and_highest_added_atom_over_the_starting_top_Å": [-1.99, 0.99], "mean_distance_to_the_nearest_like_added_atom_Å": {"F": 11.17, "H": 11.17}, "the_surface's_atoms": [{"atoms": "1 lifted O, bonded to 1 H of the added atoms", "rise_Å": 1.7, "Bader_charge_e": [-1.26, -1.23], "change_of_Löwdin_charge_e": 0.24, "back_bonds_an_atom": {"before": 4.0, "kept": 2.0, "broken": 2.0, "new": {"Zn": 1.0}}, "kept_back_bonds": {"to": "Zn", "length_Å": [1.993, 2.052], "ICOHP_eV": [-2.05, -1.73], "ICOBI": [0.281, 0.218]}}, {"atoms": "4 Zn, bonded to 1 F of the added atoms", "rise_Å": 0.17, "Bader_charge_e": [1.34, 1.41], "change_of_Löwdin_charge_e": 0.03, "back_bonds_an_atom": {"before": 4.5, "kept": 4.0, "broken": 0.5, "new": {"F": 0.5}}, "kept_back_bonds": {"to": "F, O", "length_Å": [2.039, 2.054], "ICOHP_eV": [-1.65, -1.57], "ICOBI": [0.212, 0.195]}}], "broken_back_bonds_in_the_cell": 4}, "levels_eV": {"about": "The edges are the highest filled and lowest empty levels on the mesh, from the vacuum over the top face. The whole slab's are often states of its untreated back, so the upper half's take only levels with a third or more of their weight above about the starting slab's middle, and can jump by 1 eV or more as a level crosses that share. They are a thin slab's, which may be surface states, and aren't the bulk's ionisation energy or electron affinity.", "edges": {"r²SCAN+rVV10": {"before": {"whole_slab": [-6.83, -5.19], "upper_half": [-6.83, -5.19]}, "after": {"whole_slab": [-6.56, -4.93], "upper_half": [-6.56, -4.93]}}, "HSE06": {"before": {"whole_slab": [-7.66, -4.72], "upper_half": [-7.66, -4.72]}, "after": {"whole_slab": [-7.42, -4.49], "upper_half": [-7.42, -4.49]}}}, "rise_of_the_vacuum_level_over_the_held_atoms'_potential": {"r²SCAN+rVV10": -0.24, "RPBE": -0.24, "rev-vdW-DF2": -0.25, "HSE06": -0.21}}, "other_structures": {"others_that_r²SCAN+rVV10_relaxed_to_within_0.01_to_0.2_eV_a_cell": 2, "some_with_other_sites_or_bonds (which needn't be the next lowest)": [{"r²SCAN+rVV10_energy_above_this_one_eV_a_cell": 0.03, "added_atoms": "1 F bonded to 3 Zn; 1 H bonded to 1 O. Broken bonds of the surface's own: 5. New ones: 5."}]}, "structure": {"about": "Relaxed in r²SCAN+rVV10, in Cartesian Å, and without its 54 deepest atoms.", "cell": [[11.174, 0.0, 0.0], [-5.587, 9.677, 0.0], [0.0, 0.0, 30.0]], "added": ["H 2.69 1.43 13.63", "F -3.84 9.58 10.65"], "others": ["F 5.24 6.30 12.73", "F 0.05 9.55 12.72", "F -0.20 3.39 12.68", "F 5.46 3.10 12.68", "O 2.66 1.45 12.67", "F 5.52 9.60 12.61", "F -2.97 8.01 12.61", "Zn 6.30 7.85 11.79", "Zn 0.84 1.68 11.77", "Zn -1.86 9.62 11.75", "Zn 6.21 4.67 11.53", "Zn 6.36 1.57 11.52", "Zn 3.65 2.95 11.49", "Zn 0.83 8.21 11.37", "Zn 3.71 6.34 11.33", "Zn 0.75 4.76 11.33", "Zn -1.80 3.27 11.33", "Zn 3.89 9.67 11.26", "Zn -2.14 6.60 11.26", "O 1.75 6.46 11.04", "O 7.47 3.17 10.93", "O 7.56 0.05 10.87", "O 7.19 6.27 10.83", "O 1.78 3.22 10.81", "O -1.10 5.01 10.76", "O -1.01 8.06 10.73", "O -0.90 1.66 10.72", "O 4.40 4.64 10.71", "O 4.57 7.96 10.70", "O 4.59 1.43 10.68", "Zn 1.79 6.43 8.95", "Zn 7.39 3.18 8.95", "Zn 1.84 9.68 8.88", "Zn 7.31 6.37 8.88", "Zn 1.81 3.19 8.88", "Zn -1.02 8.05 8.79", "Zn 4.53 4.75 8.78", "Zn 4.57 1.56 8.78", "Zn 10.18 1.61 8.77", "Zn -1.05 4.86 8.77", "Zn 4.56 8.01 8.76", "Zn -3.79 9.63 8.70", "O 0.89 8.04 8.25", "O 0.85 4.83 8.25", "O 6.48 1.58 8.22", "O 6.42 4.75 8.22", "O 6.44 8.00 8.20", "O 0.88 1.59 8.20", "O 9.22 3.22 8.16", "O 3.59 6.39 8.16", "O -2.01 6.46 8.15", "O 3.67 9.66 8.15", "O 3.61 3.14 8.12", "O -1.95 9.63 8.11"]}, "run_times": ["r²SCAN+rVV10 relaxation of the starting surface in our DFT code, with other functionals' single points (108 atoms): 796 s on 16 vCPUs (AMD EPYC).", "r²SCAN+rVV10 relaxations of a gas in our DFT code, with other functionals' single points, 2 runs (2 to 3 atoms): 1,132 to 1,851 s each on 8 vCPUs (AMD EPYC, Intel Xeon).", "relaxations with the treatment undone, on the learned potential PET-MAD-S (1.6): 38 s on 16 vCPUs (Intel Xeon).", "HSE06 single points in our DFT code, from r²SCAN+rVV10's states (108 atoms): 33 s on one H200.", "basin hopping on the learned potentials PET-MAD-XS and PET-MAD-S (1.6), 2 runs (110 atoms): 959 to 1,601 s each on 16 vCPUs (AMD EPYC, Intel Xeon).", "r²SCAN+rVV10 relaxations of a coverage's candidates in our DFT code, with other functionals' single points (110 atoms): 3,284 s on 16 vCPUs (AMD EPYC 9755).", "r²SCAN+rVV10 relaxations of the surfaces that products leave behind, in our DFT code, with other functionals' single points (107 atoms): 1,646 s on 16 vCPUs (Intel Xeon).", "HSE06 single points in our DFT code, from r²SCAN+rVV10's states (107 atoms): 2,395 s on 32 vCPUs (Intel Xeon)."]}